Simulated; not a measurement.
{"formula": "Mg2In3Ga2", "space_group": "P-1", "property": "electric field gradients and quadrupole couplings", "method": {"name": "r²SCAN", "program": "dft", "known_error": "In our tests on 74 crystals, 83 quadrupole couplings of various elements lay typically 10% from the measured ones, and within 25% four times in five, though small ones can be far off."}, "notes": ["The gradients are for atoms at rest. Vzz is the tensor's principal value of largest size. A coupling is the size of eQVzz/h, for the isotope's tabulated quadrupole moment Q (Stone, IAEA, INDC(NDS)-0833, 2021). A site's number counts its element's sites in the structure's order.", "Spin–orbit coupling is left out, which can move the gradients at and beside In. In our tests it moved some heavy elements' by next to nothing, and Bi's in Bi₂Se₃ by over half.", "At Mg, In1 and In2, a coarser mesh of k-points may change the gradient by up to a quarter, or by 0.04 × 10²¹ V/m² where it is small."], "caution": "Some of these results are doubtful; see the notes after them.", "values": {"sites": {"Mg": {"Vzz_1e21_V_per_m2": 0.62, "asymmetry": 0.46, "isotope": "25Mg", "quadrupole_coupling_size_MHz": 3.01, "highest_NQR_line_MHz": 0.868}, "In1": {"Vzz_1e21_V_per_m2": -8.85, "asymmetry": 0.34, "isotope": "115In", "quadrupole_coupling_size_MHz": 165, "highest_NQR_line_MHz": 27.3}, "In2": {"Vzz_1e21_V_per_m2": 5.59, "asymmetry": 0.95, "isotope": "115In", "quadrupole_coupling_size_MHz": 104, "highest_NQR_line_MHz": 16.0}, "Ga": {"Vzz_1e21_V_per_m2": 4.16, "asymmetry": 0.89, "Vzz_axis": "at 83° to its shortest bond (to Ga)", "isotope": "69Ga", "quadrupole_coupling_size_MHz": 17.2, "highest_NQR_line_MHz": 9.68}}}, "structure": {"cell": {"a": 5.279, "b": 5.804, "c": 5.525, "alpha": 104.04, "beta": 101, "gamma": 75.87}, "sites": [["Mg", "2i", 0.5136, 0.8002, 0.7196], ["In", "1a", 0, 0, 0], ["In", "2i", 0.0245, 0.2776, 0.6007], ["Ga", "2i", 0.4464, 0.6779, 0.1807]], "relaxed_in": "r²SCAN", "starting_structure": "a calculated one from the Alexandria database"}, "ground_state": {"method": "r²SCAN", "program": "dft", "energy_above_hull_meV_per_atom": 69, "magnetic_order": "none"}, "notes_on_the_results": {"notes": ["By Löwdin's projections, Ga's p orbital along the axis of Vzz holds 0.71 electrons, and the two across it 0.93 each on average. These counts move charge from anions to cations, so they compare only between sites with like neighbours, and to about 0.03 electron. In our tests such counts followed large changes of a gradient, but not always those of about 10%.", "Where the asymmetry is near 1, Vzz's sign and axis say little.", "The remaining notes are on the crystal's structure and ground state.", "The crystal's relaxation moved far from the starting structure."]}, "run_times": {"this_property": ["r²SCAN single point with electric field gradients, 2 runs (7 atoms): 22 s (1,260 k-points) and 40 s (2,652 k-points) on 16 vCPUs (AMD EPYC).", "r²SCAN single point (7 atoms, 576 k-points): 16 s on 16 vCPUs (AMD EPYC).", "Together these used 21 vCPU-minutes."]}}